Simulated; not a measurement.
{"formula": "CuTa2S4", "space_group": "P3m1", "property": "optical response and colour of a metal", "method": {"name": "r²SCAN+rVV10", "program": "dft", "known_error": "In our tests on 21 metals, its reflectance near 633 nm missed the measured one by 4 percentage points in the median, but by 19 to 28 in copper, TiN and AuAl₂, and in an earlier test by 38 in VN."}, "notes": ["The spectrum is that of independent particles, without local fields or spin–orbit coupling. The free electrons' damping isn't calculated, but taken as 0.1 eV. The transitions between bands are smeared by 0.1 eV, and their lifetimes, which would smooth peaks and dips, are left out.", "A reflectance is a flat surface's at normal incidence, and the colour is that of its mirror reflection in daylight. They and ε are means over polarisations. The film is free-standing and has that mean ε, and the sunlight is AM1.5G. The sphere is far smaller than the wavelength, and a value for a range is a mean over photon energy. The dip is the lowest clear local minimum from 390 to 750 nm, and its place is only rough.", "Local fields would change ε most for light polarised perpendicular to its layers.", "The lowest plasmon is taken as the first energy at which ε₁ rises through zero with an ε₂ under 2, or under 5 if that zero is sharp. The strongest peak of energy loss can lie far higher."], "structure": {"cell": {"a": 3.348, "c": 12.685}, "sites": [["Cu", "1a", 0, 0, 0], ["Ta", "1a", 0, 0, 0.226], ["Ta", "1b", "1/3", "2/3", 0.7053], ["S", "1a", 0, 0, 0.5863], ["S", "1a", 0, 0, 0.8282], ["S", "1b", "1/3", "2/3", 0.0997], ["S", "1b", "1/3", "2/3", 0.3457]], "relaxed_in": "r²SCAN+rVV10", "starting_structure": "a calculated one, made by putting other elements into a structure from the Materials Project or the Crystallography Open Database and relaxing it with the learned potential PET-OMat"}, "values": {"unscreened_plasma_energy_of_free_electrons_eV": 2.55, "least_unscreened_plasma_energy_over_polarisations_eV": 0.42, "polarisation_of_plasmon_and_onset": "across c", "lowest_plasmon_eV": 0.92, "interband_onset_eV": null, "width_of_clear_window_above_plasmon_eV": 0.88, "reflectance_percent": {"450 nm": 33, "550 nm": 34, "633 nm": 33, "650 nm": 32}, "permittivity_at_633_nm": {"ε1": 14, "ε2": 3.2}, "dip_in_reflectance": {"wavelength_nm": 480, "reflectance_percent": 31}, "interband_ε2": {"0.5 eV": 5.1, "0.75 eV": 0.01, "1 eV": 2.1, "1.25 eV": 4.7, "1.5 eV": 1.5, "2 eV": 4.1, "3 eV": 8.3, "5 eV": 10}, "colour_CIELAB": {"L*": 65, "a*": 1, "b*": 2, "C*": 2}, "sunlight_absorbed_by_an_opaque_piece_percent": 67, "daylight_through_a_10_nm_film_percent": 46, "width_of_hyperbolic_range_eV": 0.28, "absorption_of_a_small_sphere_in_water_um2_per_um3": {"400 to 700 nm": 5.9, "700 to 1350 nm": 2.8}, "mean_interband_ε2_from_800_to_2500_nm": 2.2}, "ground_state": {"method": "r²SCAN+rVV10", "program": "dft", "energy_above_hull_meV_per_atom": 30, "magnetic_order": "none"}, "notes_on_the_results": {"notes": ["The free electrons' plasma energy is 2.55 eV (3.1 across c and 0.4 along c). The plasmon is given for light polarised across c, where the crystal conducts best. With the transitions between bands, the lowest plasmon lies at 0.92 eV, where that polarisation's ε₁ rises through zero and ε₂, with the free electrons' part, is 1.2. By axis, the lowest plasmons are: 0.92 eV across c and none under 8 eV along c.", "Up to 8 eV, the mean ε₂ of the transitions between bands has 6 peaks, of which the lowest in energy and the most prominent are 5.2 at 1.2 eV, 7.1 at 2.3 eV, 9.7 at 3.2 eV and 11 at 5.7 eV. For light polarised across c, the ε₂ of the transitions between bands is already over 1 at 0.3 eV, the lowest energy that is looked at, so no onset is given. But it falls under 1 higher up. Counting only energies below 5 eV, it stays there longest from 0.54 eV, and that stretch ends at 1.80 eV. It stays under 1 from the plasmon up to 1.80 eV, which is a clear window of 0.88 eV.", "At 633 nm, depending on the polarisation, it reflects 36% across c and 27% along c, a contrast of 9 points.", "Between 0.5 and 5 eV, a small sphere of it in water absorbs with its most prominent peak at 0.82 eV, where its cross-section for each volume is 34 μm² per μm³ and ε is −3.3 + 1.7i for the polarisation that absorbs most. The sphere's plasmon needs ε₁ near −3.5 and a small ε₂.", "From 0.59 eV to 0.87 eV the crystal is hyperbolic: ε₁ is negative for one polarisation and positive for another, and in both larger in size than ε₂. The loss matters least at 0.62 eV, where ε is −15 + 4.1i across c and 5.7 + 1.4i along c. Its lower end is set by the positive ε₁, and just beyond it ε is 3.5 + 3.5i along c. Its upper end is set by the negative ε₁, and just beyond it ε is −1.2 + 1.4i across c."]}, "run_times": {"this_property": ["r²SCAN+rVV10 single point with independent-particle optics (7 atoms, 676 k-points, 82 bands, k·p interpolation between the k-points): 57 s on 4 vCPUs (AMD EPYC)."]}}